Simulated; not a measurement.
{"formula": "YHf2F11", "space_group": "Ibam", "property": "band gap under pressure", "method": {"name": "r²SCAN, from cells of slightly less and more volume with the shape and atoms relaxed, at 0 K", "program": "dft", "known_error": "In our tests of r²SCAN on nine mostly stiff crystals without moments, the gap's dE/d ln V was on average 1.0 eV from the measured one and its dE/dP 7 meV per GPa, though a soft crystal's error per GPa can be many times that."}, "notes": ["The slopes leave out spin–orbit coupling, which can change them.", "The remaining notes are on the crystal's structure and ground state.", "The gap of a halide in r²SCAN is typically 25 to 35% too narrow, by our tests."], "caution": "Some of these results are doubtful; see the notes after them.", "structure": {"cell": {"a": 7.698, "b": 9.872, "c": 10.589}, "sites": [["Y", "4a", 0, 0, 0.25], ["Hf", "8j", 0.1365, 0.3186, 0], ["F", "4d", 0.5, 0, 0], ["F", "8j", 0.129, 0.7176, 0], ["F", "16k", 0.1011, 0.1814, 0.1399], ["F", "16k", 0.2297, 0.0751, 0.3675]], "relaxed_in": "r²SCAN", "starting_structure": "a calculated one from the Alexandria database"}, "values": {"gap_slope_with_pressure_meV_per_GPa": 29.8, "gap_slope_with_log_volume_eV": -2.88, "least_direct_gap_slope_with_log_volume_eV": null, "hydrostatic_bulk_modulus_GPa": 96.9}, "ground_state": {"method": "r²SCAN", "program": "dft", "energy_above_hull_meV_per_atom": 7, "band_gap_eV": 7.3, "band_gap_with_spin_orbit_eV": 7.28, "magnetic_order": "none"}, "notes_on_the_results": {"notes": ["With 2% less and more volume (steps of 0.02 in ln V), and the shape and atoms relaxed, the pressure changes by +2.01 and −1.86 GPa, which is a bulk modulus of 96.9 GPa. Each 1% of volume changes a by 0.22%, b by 0.19% and c by 0.59%.", "The r²SCAN gap changes by +56 meV when squeezed and by −59 meV when stretched, so dE/d ln V is −2.88 eV and dE/dP is 29.8 meV per GPa.", "The least direct gap changes by +41 meV when squeezed and by −54 meV when stretched. Those make no single slope. The squeezed side alone gives a dE/d ln V of −2.06 eV and the stretched side −2.70, and neither counts as a result.", "Its elastic constants didn't settle whether the structure is mechanically stable, and these results are for it with its symmetry kept."]}, "run_times": {"this_property": ["r²SCAN relaxation in a fixed cell, 6 runs (28 atoms, 96 k-points): from 19 s (1 step) to 39 s (5 steps) on 16 vCPUs (Intel Xeon), summing to 3.0 min.", "r²SCAN single point with band energies, 3 runs (28 atoms, 3×3×3 k-mesh, bands at 42 k-points): 25 to 32 s each on 16 vCPUs, summing to 86 s.", "Together these used 71 vCPU-minutes."]}}